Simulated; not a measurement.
{"formula": "Ba5In4Te4S7", "space_group": "Imm2", "property": "relaxed structure and ground state", "method": {"name": "r²SCAN", "program": "dft", "spin_orbit_shift_from": {"band gap": "r²SCAN+SOC", "formation energy": "r²SCAN+SOC"}, "in_general": "The crystal is relaxed with density functional theory in a plane-wave PAW code, using r²SCAN, a meta-GGA functional, with spin. DFT starts from a learned potential's guess (PET-MAD or PET-OMat) where that lies near the starting structure, and from the starting structure too where the guess goes far. A few collinear magnetic orders are tried wherever a moment survives, and the relaxation keeps the starting symmetry unless such an order lowers it. All this is at 0 K, for perfectly ordered crystals, without zero-point energy, spin–orbit coupling, a Hubbard U or long-range dispersion forces."}, "structure": {"cell": {"a": 4.41, "b": 39.483, "c": 7.431}, "sites": [["Ba", "2a", 0, 0, 0], ["Ba", "4d", 0, 0.1134, 0.15], ["Ba", "4d", 0, 0.1841, 0.6495], ["In", "4d", 0, 0.3022, 0.6274], ["In", "4d", 0, 0.4463, 0.0084], ["Te", "4d", 0, 0.0887, 0.6486], ["Te", "4d", 0, 0.2401, 0.0611], ["S", "2b", 0, 0.5, 0.1823], ["S", "4d", 0, 0.3414, 0.8805], ["S", "4d", 0, 0.3474, 0.3977], ["S", "4d", 0, 0.4478, 0.6761]], "relaxed_in": "r²SCAN", "starting_structure": "a measured one from the Crystallography Open Database", "before_relaxation": {"space_group": "Imm2", "cell": {"a": 4.376, "b": 39.11, "c": 7.345}, "sites": [["Ba", "2a", 0, 0, 0], ["Ba", "4d", 0, 0.1141, 0.1521], ["Ba", "4d", 0, 0.1851, 0.652], ["In", "4d", 0, 0.3017, 0.6329], ["In", "4d", 0, 0.4457, 0.0138], ["Te", "4d", 0, 0.0891, 0.6554], ["Te", "4d", 0, 0.2405, 0.0737], ["S", "2b", 0, 0.5, 0.1836], ["S", "4d", 0, 0.3414, 0.8857], ["S", "4d", 0, 0.3464, 0.3995], ["S", "4d", 0, 0.4477, 0.6741]]}}, "values": {"volume_Å3_per_atom": 32.35, "density_g_per_cm3": 4.83, "formation_energy_eV_per_atom": -1.566, "cohesive_energy_eV_per_atom": 4.04, "band_gap_eV": 1.67, "least_direct_gap_eV": 1.67, "formation_energy_with_spin_orbit_eV_per_atom": -1.563, "band_gap_with_spin_orbit_eV": 1.61, "magnetic_order": "none"}, "measured": ["Measured at an unlisted temperature: a = 4.376 Å, b = 39.110 Å and c = 7.345 Å (Tan et al., Dalton Transactions, 2015; COD 7034476). The relaxed volume is 2.9% larger. In the measured cell, the relaxed fractional coordinates put every atom within 0.07 Å of its measured place."], "notes_on_the_results": {"notes": ["Relaxed Ba₅In₄Te₄S₇: space group Imm2, 20 atoms in the primitive cell, 32.35 Å³ per atom, 4.83 g/cm³", "Neighbours: Ba1 has 6 S (2 at 3.23 and 4 at 3.29 Å) and 2 Te at 4.37 Å. Ba2 has 6 S (4 at 3.28 and 2 at 3.31 Å) and 2 Te at 3.83 and 3.85 Å. Ba3 has 4 S (2 at 3.13 and 2 at 3.14 Å) and 4 Te (1 at 3.76 and 3 at 3.78 Å). In1 has 2 S at 2.44 and 2.47 Å (94° apart) and 2 Te at 2.81 Å [InS₂Te₂, with angles of 94, 103, 108 and 121°]. In2 has 2 S at 2.47 and 2.48 Å (120° apart) and 2 Te at 2.80 Å [InS₂Te₂ tetrahedron, angles 103 to 120°]. Te1 has 2 In at 2.80 Å (104° apart) and 4 Ba (3 at 3.76 to 3.85 and 1 at 4.37 Å). Te2 has 2 In at 2.81 Å (103° apart) and 3 Ba at 3.78 Å. S1 has 2 In at 2.48 Å (117° apart) and 2 Ba at 3.23 Å. S2, S3 and S4 have 1 In at 2.44 to 2.47 Å and 4 Ba at 3.13 to 3.31 Å. The shortest Ba–In distance is 4.00 Å.", "Formation energy: −1.566 eV per atom, from bcc Ba (space group Im-3m), tetragonal In (space group I4/mmm), trigonal Te (space group P3_121) and orthorhombic S₈ (space group Fddd).", "Magnetism: no moments survive from a start with parallel spins.", "Band gap (r²SCAN): 1.67 eV, direct, at Γ. The valence bands are as high at the zone-boundary point k = (0, 1, 0), to within 0.01 eV. Here k is in the reciprocal axes of the conventional cell.", "Band gap in r²SCAN, with spin–orbit coupling: 1.61 eV, against 1.67 eV without it. With it the gap is direct, or nearly so.", "In r²SCAN the coupling raises the formation energy by 0.003 eV per atom, to −1.563."]}, "run_times": {"this_calculation": ["r²SCAN single point, 2 runs (20 atoms, 15 k-points): 21 s and 45 s (spin-polarised) on 4 vCPUs (AMD EPYC).", "r²SCAN single point (20 atoms, 80 k-points): 30 s on 16 vCPUs (AMD EPYC).", "r²SCAN relaxation (20 atoms, 15 k-points, 7 steps): 21 s on 16 vCPUs (Intel Xeon).", "r²SCAN single point with band energies (20 atoms, 15 k-points, bands at 38 k-points): 24 s on 16 vCPUs (Intel Xeon).", "r²SCAN single point with band energies (20 atoms, 15 k-points, bands at 8 k-points): 29 s on 4 vCPUs (AMD EPYC).", "r²SCAN+SOC single point with band energies (20 atoms, 15 k-points, bands at 10 k-points): 26 s on 16 vCPUs (AMD EPYC).", "Together these used 33 vCPU-minutes."]}}